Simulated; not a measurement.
{"material": "ScPd₃ on ZnO(0001)", "family": "contacts to zinc oxide and gallium oxide", "design": {"semiconductor": "ZnO", "face": "(0001)", "contact": "ScPd3"}, "name": "ScPd₃ on ZnO(0001)", "semiconductor": "ZnO", "semiconductor_face": "(0001)", "contact": "ScPd3", "contact_structure": "relaxed from COD 1523568", "contact_space_group": "Pm-3m", "spin": "none, so any magnetic order is left out", "terminating_element": null, "segregated_element": null, "method": "Periodic cells of alternating semiconductor and contact, each with two interfaces and its own orientation of the contact, which takes the strain. The learned potential PET-MAD chose each cell's endings and arrangement. Our DFT code then relaxed all but the semiconductor's middle in r²SCAN (PAW, 480 eV). A barrier joins r²SCAN's Fermi level to the bulk's HSE06 band edges through the electrostatic potential in that middle, with spin–orbit coupling in the valence edge. It is the named face's, and the interface energy is the mean of that face's and the opposite one's. The interface energy is against the bulk semiconductor and the strained contact, whose strain energy is the learned potential's, at the chemical potentials given, which are in the middle of any range that is left free, and against the pure element for any added atoms. That with no reservoir has each cell at the potentials that favour it least, of those that the two crystals allow. A relaxation has settled once its forces are under 0.12 eV/Å and the next step promises under 0.03 eV, or once they are under 0.35 eV/Å and two steps have gained under 0.03 eV.", "check_against_measurements": {"summary": "This method failed its comparison with measurements on such contacts. Against published electron barriers of 28 contacts on ZnO and β-Ga₂O₃, it was 0.57 eV off (root mean square), and 0.28 eV too low on average. The difference between two contacts was 0.75 eV off, which is worse than the 0.25 eV of predicting none, as it makes barriers vary with the metal far more than measured ones do. Compounds and interface energies are unchecked. That comparison came before the search was made to favour stoichiometric faces, and a rerun of most of its cases was still worse than predicting none. The calculated gaps of ZnO and β-Ga₂O₃ are only 2.50 and 4.19 eV, against a measured 3.35 (as quoted in Allen's thesis, University of Canterbury, 2008) and 4.88 (as quoted by Mock et al., Physical Review B 96, 245205, 2017), so hole barriers are probably too low. So these values are this method's, and aren't known to be a real contact's.", "properties": {}}, "notes": ["on this polar face the barrier is rough, as the potential's slope in the semiconductor's middle is followed in a straight line to the face", "every interface is clean and at 0 K; the search lets the outer 3 to 4 Å of each crystal mix, which for a reactive metal can take up most or all of the contact, as that may be only 11 Å thick", "the search is short and can miss the lowest arrangement, and the barriers have no image lowering or band bending", "the k-mesh is shifted to leave out the zone's centre, so states at a band's very edge aren't sampled; a negative barrier means that the Fermi level lies in the band, and its size is rough", "VASP supplied the band edges' small steps from the k-mesh to the true extrema, and the spin–orbit shift", "in choosing the cells, any more or less O than a stoichiometric face has was priced at whichever end of the semiconductor's range of chemical potentials favours it least", "the search could add or remove outer atoms, so the element that meets the contact needn't be the one that usually ends this face"], "caution": "Some of these results are doubtful; see the notes after them.", "electron_barrier_eV": -0.83, "hole_barrier_eV": 3.33, "hse06_band_gap_eV": 2.5, "interface_energy_J_per_m2": -1.95, "interface_energy_with_no_reservoir_J_per_m2": 1.02, "values_are": "means over the cells", "cells_without_a_result": 0, "barrier_standard_error_eV": 0.41, "barrier_standard_error_is": "from these cells' scatter", "chemical_potentials_against_the_elements_eV": {"Zn": -1.64, "O": -1.64, "Sc": -1.77, "Pd": -0.59}, "cells": [{"contact_face": "(100)", "contact_strains_percent": [-0.2, -3.9], "area_angstrom2": 45.4, "formula": "O50Pd24Sc14Zn43", "electron_barrier_eV": -0.42, "hole_barrier_eV": 2.92, "interface_energy_J_per_m2": -2.95, "rough_electron_barrier_at_the_opposite_face_eV": -0.41, "k_mesh": [6, 4, 1], "largest_force_eV_per_angstrom": 0.086, "relaxation_settled": true, "thickest_mixed_layer_angstrom": 0.2, "contact_atoms": 38, "contact_atoms_over_3.6_angstrom_from_the_semiconductors": 18, "structure_from_the_learned_potential": {"lattice_angstrom": [[0.0, 5.61, 0.0], [-8.097, -2.805, 0.0], [-0.305, 1.741, 37.621]], "species": ["Pd", "Pd", "Pd", "Pd", "Pd", "Pd", "Sc", "Sc", "Sc", "O", "O", "O", "O", "O", "Zn", "Zn", "Zn", "O", "O", "O", "O", "O", "Zn", "Zn", "Zn", "Zn", "Zn", "O", "O", "O", "O", "O", "Zn", "Zn", "Zn", "Zn", "Zn", "O", "O", "O", "O", "O", "Zn", "Zn", "Zn", "Zn", "Zn", "O", "O", "O", "O", "O", "Zn", "Zn", "Zn", "Zn", "Zn", "O", "O", "O", "O", "O", "Zn", "Zn", "Zn", "Zn", "Zn", "O", "O", "O", "O", "O", "Zn", "Zn", "Zn", "Zn", "Zn", "Zn", "O", "O", "Zn", "Zn", "O", "O", "O", "Zn", "Zn", "Zn", "O", "O", "Zn", "O", "Zn", "O", "Zn", "Zn", "O", "Sc", "O", "O", "O", "O", "O", "Sc", "Sc", "Sc", "Sc", "Pd", "Pd", "Pd", "Pd", "Pd", "Pd", "Sc", "Sc", "Sc", "Pd", "Pd", "Pd", "Pd", "Pd", "Pd", "Pd", "Pd", "Pd", "Sc", "Sc", "Sc", "Pd", "Pd", "Pd"], "cartesian_positions_angstrom": [[-4.933, 2.263, -13.704], [-8.002, 2.26, -13.705], [-4.937, -0.49, -13.734], [-7.998, -0.492, -13.736], [-2.424, 3.631, -13.454], [-2.41, 0.827, -13.457], [-6.472, -1.824, -12.057], [-3.334, 1.917, -10.511], [-1.514, 4.723, -10.5], [-3.269, -0.024, -10.618], [-5.071, 2.881, -10.741], [-1.58, 2.783, -10.617], [-7.875, -2.728, -10.741], [-6.472, -0.182, -10.703], [-6.474, 1.639, -10.045], [-4.817, -0.921, -9.928], [-0.031, 1.886, -9.929], [-6.476, 1.808, -8.111], [-1.578, 4.704, -8.363], [-3.276, 1.9, -8.366], [-4.834, -0.941, -8.016], [-0.021, 1.864, -8.018], [-3.166, 0.052, -7.569], [-1.69, 2.855, -7.57], [-4.849, 2.758, -7.485], [-0.006, 5.563, -7.484], [-6.476, -0.035, -7.386], [-6.478, -0.005, -5.462], [-3.213, 0.018, -5.61], [-4.849, 2.797, -5.543], [-0.009, -0.008, -5.542], [-1.646, 2.823, -5.611], [-0.037, 1.872, -4.896], [-4.822, -0.932, -4.896], [-6.478, 1.883, -4.876], [-1.63, 4.669, -4.886], [-3.23, 1.865, -4.886], [0.0, 1.87, -2.929], [-4.858, -0.935, -2.929], [-6.478, 1.87, -2.929], [-1.619, 4.675, -2.929], [-3.239, 1.87, -2.929], [-6.478, 0.0, -2.296], [-3.239, 0.0, -2.296], [-4.858, 2.805, -2.296], [0.0, 0.0, -2.296], [-1.619, 2.805, -2.296], [-6.478, 0.0, -0.316], [-3.239, 0.0, -0.316], [-4.858, 2.805, -0.316], [0.0, 0.0, -0.316], [-1.619, 2.805, -0.316], [0.0, 1.87, 0.316], [-4.858, -0.935, 0.316], [-6.478, 1.87, 0.316], [-1.619, 4.675, 0.316], [-3.239, 1.87, 0.316], [0.0, 1.87, 2.296], [-4.858, -0.935, 2.296], [-6.478, 1.87, 2.296], [-1.619, 4.675, 2.296], [-3.239, 1.87, 2.296], [-6.478, 0.0, 2.929], [-3.239, 0.0, 2.929], [-4.858, 2.805, 2.929], [0.0, 0.0, 2.929], [-1.619, 2.805, 2.929], [-6.479, 0.0, 4.928], [-3.24, -0.001, 4.929], [-4.859, 2.803, 4.928], [-0.003, -0.001, 4.928], [-1.622, 2.806, 4.929], [-0.003, 1.866, 5.506], [-4.86, -0.937, 5.507], [-6.481, 1.87, 5.508], [-1.62, 4.675, 5.512], [-3.241, 1.867, 5.51], [-0.001, -0.001, 8.094], [-4.857, -0.936, 7.521], [-3.242, 1.867, 7.525], [-6.481, -0.002, 8.067], [-1.62, 2.802, 8.072], [-0.003, 1.863, 7.521], [-6.481, 1.873, 7.523], [-1.62, 4.677, 7.53], [-4.861, 2.804, 8.082], [-3.244, -0.002, 8.086], [-8.098, -0.926, 10.656], [-6.485, 0.0, 10.088], [-1.622, 2.803, 10.098], [-6.476, 1.857, 10.653], [-4.861, 2.804, 10.112], [-1.63, 4.666, 10.642], [-3.253, -0.004, 10.123], [-3.239, 1.872, 10.648], [-4.882, -0.937, 10.657], [-8.099, 2.803, 10.132], [-8.089, 2.771, 13.487], [-6.448, 1.85, 12.698], [-3.212, 1.868, 12.696], [-1.642, 4.664, 12.698], [-8.088, -0.929, 12.692], [-4.918, -0.941, 12.702], [-3.291, -0.034, 13.53], [-4.823, 2.78, 13.578], [-1.593, 2.78, 13.662], [-6.52, -0.016, 13.729], [-0.018, 4.048, 15.672], [-0.015, 1.277, 15.75], [-2.784, 3.989, 15.689], [-2.678, 1.195, 15.735], [-5.367, 1.271, 15.71], [-5.457, -1.527, 15.75], [-1.364, -0.152, 17.828], [-6.771, -0.142, 17.845], [-4.075, 2.647, 17.855], [-1.368, 2.686, 17.78], [-6.77, 2.632, 17.775], [-4.082, -0.158, 17.788], [-0.015, 1.249, 19.823], [-5.433, 1.252, 19.844], [-2.723, 4.061, 19.808], [-2.721, 1.254, 19.798], [-0.013, 4.063, 19.842], [-5.436, -1.558, 19.837], [-1.4, -0.139, 21.85], [-6.771, -0.167, 22.033], [-4.043, 2.668, 21.85], [-1.374, 2.651, 21.813], [-6.774, 2.653, 21.949], [-4.071, -0.148, 21.817]]}, "structure_relaxed_in_r2scan": {"lattice_angstrom": [[0.0, 5.61, 0.0], [-8.097, -2.805, 0.0], [-0.296, 1.757, 37.608]], "species": ["Pd", "Pd", "Pd", "Pd", "Pd", "Pd", "Sc", "Sc", "Sc", "O", "O", "O", "O", "O", "Zn", "Zn", "Zn", "O", "O", "O", "O", "O", "Zn", "Zn", "Zn", "Zn", "Zn", "O", "O", "O", "O", "O", "Zn", "Zn", "Zn", "Zn", "Zn", "O", "O", "O", "O", "O", "Zn", "Zn", "Zn", "Zn", "Zn", "O", "O", "O", "O", "O", "Zn", "Zn", "Zn", "Zn", "Zn", "O", "O", "O", "O", "O", "Zn", "Zn", "Zn", "Zn", "Zn", "O", "O", "O", "O", "O", "Zn", "Zn", "Zn", "Zn", "Zn", "Zn", "O", "O", "Zn", "Zn", "O", "O", "O", "Zn", "Zn", "Zn", "O", "O", "Zn", "O", "Zn", "O", "Zn", "Zn", "O", "Sc", "O", "O", "O", "O", "O", "Sc", "Sc", "Sc", "Sc", "Pd", "Pd", "Pd", "Pd", "Pd", "Pd", "Sc", "Sc", "Sc", "Pd", "Pd", "Pd", "Pd", "Pd", "Pd", "Pd", "Pd", "Pd", "Sc", "Sc", "Sc", "Pd", "Pd", "Pd"], "cartesian_positions_angstrom": [[-4.919, 2.245, -13.688], [-8.038, 2.288, -13.686], [-4.886, -0.522, -13.719], [-8.031, -0.476, -13.718], [-2.424, 3.643, -13.418], [-2.419, 0.847, -13.421], [-6.472, -1.814, -12.09], [-3.34, 1.913, -10.556], [-1.51, 4.718, -10.538], [-3.276, -0.038, -10.598], [-5.078, 2.884, -10.736], [-1.574, 2.769, -10.591], [-7.871, -2.728, -10.737], [-6.474, -0.181, -10.702], [-6.474, 1.647, -10.046], [-4.834, -0.93, -9.912], [-0.016, 1.874, -9.913], [-6.476, 1.811, -8.108], [-1.577, 4.709, -8.386], [-3.278, 1.903, -8.392], [-4.833, -0.941, -8.003], [-0.021, 1.863, -8.003], [-3.159, 0.06, -7.59], [-1.698, 2.862, -7.592], [-4.84, 2.753, -7.492], [-0.012, 5.559, -7.49], [-6.476, -0.032, -7.386], [-6.477, -0.007, -5.45], [-3.212, 0.018, -5.612], [-4.848, 2.794, -5.538], [-0.01, -0.01, -5.536], [-1.646, 2.823, -5.613], [-0.039, 1.872, -4.908], [-4.819, -0.933, -4.908], [-6.477, 1.884, -4.884], [-1.631, 4.668, -4.896], [-3.228, 1.864, -4.896], [0.0, 1.87, -2.929], [-4.858, -0.935, -2.929], [-6.478, 1.87, -2.929], [-1.619, 4.675, -2.929], [-3.239, 1.87, -2.929], [-6.478, 0.0, -2.296], [-3.239, 0.0, -2.296], [-4.858, 2.805, -2.296], [0.0, 0.0, -2.296], [-1.619, 2.805, -2.296], [-6.478, 0.0, -0.316], [-3.239, 0.0, -0.316], [-4.858, 2.805, -0.316], [0.0, 0.0, -0.316], [-1.619, 2.805, -0.316], [0.0, 1.87, 0.316], [-4.858, -0.935, 0.316], [-6.478, 1.87, 0.316], [-1.619, 4.675, 0.316], [-3.239, 1.87, 0.316], [0.0, 1.87, 2.296], [-4.858, -0.935, 2.296], [-6.478, 1.87, 2.296], [-1.619, 4.675, 2.296], [-3.239, 1.87, 2.296], [-6.478, 0.0, 2.929], [-3.239, 0.0, 2.929], [-4.858, 2.805, 2.929], [0.0, 0.0, 2.929], [-1.619, 2.805, 2.929], [-6.48, -0.0, 4.916], [-3.239, -0.001, 4.914], [-4.861, 2.803, 4.914], [-0.003, -0.002, 4.913], [-1.622, 2.805, 4.916], [-0.003, 1.867, 5.514], [-4.859, -0.937, 5.513], [-6.481, 1.871, 5.517], [-1.621, 4.675, 5.521], [-3.242, 1.868, 5.516], [-0.002, -0.001, 8.114], [-4.859, -0.938, 7.51], [-3.244, 1.866, 7.515], [-6.481, -0.001, 8.081], [-1.622, 2.801, 8.088], [-0.004, 1.863, 7.512], [-6.482, 1.874, 7.516], [-1.622, 4.677, 7.522], [-4.86, 2.805, 8.1], [-3.246, -0.002, 8.103], [-8.097, -0.923, 10.674], [-6.487, 0.0, 10.084], [-1.623, 2.8, 10.098], [-6.47, 1.856, 10.668], [-4.858, 2.804, 10.114], [-1.638, 4.663, 10.659], [-3.257, -0.004, 10.119], [-3.235, 1.87, 10.672], [-4.886, -0.934, 10.68], [-8.103, 2.8, 10.137], [-8.105, 2.759, 13.476], [-6.448, 1.852, 12.69], [-3.216, 1.858, 12.697], [-1.664, 4.654, 12.691], [-8.087, -0.925, 12.683], [-4.931, -0.944, 12.693], [-3.305, -0.046, 13.583], [-4.825, 2.773, 13.593], [-1.593, 2.771, 13.698], [-6.527, -0.021, 13.783], [-0.014, 4.058, 15.682], [-0.007, 1.246, 15.758], [-2.779, 4.003, 15.722], [-2.68, 1.209, 15.772], [-5.367, 1.292, 15.751], [-5.445, -1.525, 15.785], [-1.361, -0.15, 17.825], [-6.773, -0.137, 17.842], [-4.072, 2.653, 17.858], [-1.348, 2.679, 17.803], [-6.77, 2.638, 17.821], [-4.086, -0.15, 17.825], [-0.007, 1.254, 19.855], [-5.43, 1.251, 19.875], [-2.714, 4.059, 19.81], [-2.714, 1.254, 19.809], [-0.006, 4.063, 19.873], [-5.432, -1.557, 19.866], [-1.384, -0.131, 21.793], [-6.767, -0.155, 21.968], [-4.05, 2.657, 21.79], [-1.39, 2.663, 21.845], [-6.768, 2.659, 22.014], [-4.042, -0.17, 21.843]]}}, {"contact_face": "(111)", "contact_strains_percent": [-0.2, -0.2], "area_angstrom2": 27.3, "formula": "O27Pd15Sc8Zn26", "electron_barrier_eV": -1.25, "hole_barrier_eV": 3.74, "interface_energy_J_per_m2": -0.95, "rough_electron_barrier_at_the_opposite_face_eV": 0.16, "depth_of_the_deepest_atom_whose_bonding_differs_from_the_bulks_angstrom": 5.5, "k_mesh": [6, 6, 1], "largest_force_eV_per_angstrom": 0.023, "relaxation_settled": true, "thickest_mixed_layer_angstrom": 3.2, "contact_atoms": 23, "contact_atoms_over_3.6_angstrom_from_the_semiconductors": 10, "structure_from_the_learned_potential": {"lattice_angstrom": [[0.0, 5.61, 0.0], [-4.858, -2.805, 0.0], [1.616, 1.007, 37.47]], "species": ["Sc", "Pd", "Pd", "Pd", "Sc", "Sc", "O", "O", "O", "Zn", "Zn", "Zn", "O", "O", "O", "Zn", "Zn", "Zn", "O", "O", "O", "Zn", "Zn", "Zn", "O", "O", "O", "Zn", "Zn", "Zn", "O", "O", "O", "Zn", "Zn", "Zn", "O", "O", "O", "Zn", "Zn", "Zn", "O", "O", "O", "Zn", "Zn", "Zn", "Zn", "O", "O", "O", "Zn", "Zn", "Sc", "O", "O", "O", "Sc", "Zn", "Pd", "Pd", "Pd", "Zn", "Pd", "Pd", "Pd", "Sc", "Pd", "Sc", "Pd", "Pd", "Pd", "Sc", "Pd", "Pd"], "cartesian_positions_angstrom": [[-1.609, 0.923, -14.857], [-1.627, 3.732, -14.721], [-4.028, 2.337, -14.72], [-4.037, -0.496, -14.719], [-4.853, 0.934, -12.39], [-3.233, 3.738, -12.39], [-3.916, -0.399, -11.25], [-4.17, 2.412, -11.249], [-1.615, 3.593, -11.244], [-1.615, -0.473, -10.075], [-2.835, 1.644, -10.076], [-0.397, 1.643, -10.077], [-1.619, 4.662, -8.167], [-3.249, 1.877, -8.17], [-4.846, -0.928, -8.171], [-4.852, 2.801, -7.501], [-3.245, -0.004, -7.501], [-1.619, 2.811, -7.501], [-3.239, 0.001, -5.545], [-0.0, 0.001, -5.545], [-1.62, 2.806, -5.544], [-0.001, 1.87, -4.9], [-1.62, 4.675, -4.901], [-3.24, 1.87, -4.901], [0.0, 1.87, -2.929], [-1.619, 4.675, -2.929], [-3.239, 1.87, -2.929], [-3.239, 0.0, -2.296], [0.0, 0.0, -2.296], [-1.619, 2.805, -2.296], [-3.239, 0.0, -0.316], [0.0, 0.0, -0.316], [-1.619, 2.805, -0.316], [0.0, 1.87, 0.316], [-1.619, 4.675, 0.316], [-3.239, 1.87, 0.316], [0.0, 1.87, 2.296], [-1.619, 4.675, 2.296], [-3.239, 1.87, 2.296], [-3.239, 0.0, 2.929], [0.0, 0.0, 2.929], [-1.619, 2.805, 2.929], [-3.249, 0.003, 4.954], [0.01, 0.006, 4.963], [-1.624, 2.801, 4.945], [-0.01, 1.878, 5.57], [-1.623, 4.675, 5.296], [-3.23, 1.864, 5.577], [-4.766, 2.826, 8.177], [-3.22, 1.832, 7.543], [-0.045, 1.866, 7.537], [-1.646, -0.959, 8.526], [-1.637, 2.667, 8.417], [-3.406, 0.024, 8.31], [-1.573, -0.213, 10.52], [-1.589, 1.947, 10.26], [-3.538, 0.214, 10.302], [-4.506, -2.621, 10.137], [-3.294, 2.027, 11.31], [-4.795, -0.785, 11.472], [-1.583, 1.834, 13.481], [-4.082, 0.578, 13.502], [-3.972, -2.224, 13.47], [-1.594, -0.912, 13.672], [-2.457, 0.538, 15.796], [-2.413, 3.3, 15.788], [-4.825, 1.971, 15.796], [-4.855, -0.862, 15.829], [-4.03, -2.271, 18.109], [-1.61, -0.874, 18.03], [-4.046, 0.538, 18.11], [-1.612, 1.926, 18.107], [-0.803, 3.332, 20.409], [-3.23, 1.932, 20.398], [-0.802, 0.532, 20.407], [-3.234, -0.871, 20.411]]}, "structure_relaxed_in_r2scan": {"lattice_angstrom": [[0.0, 5.61, 0.0], [-4.858, -2.805, 0.0], [1.627, 1.011, 37.403]], "species": ["Sc", "Pd", "Pd", "Pd", "Sc", "Sc", "O", "O", "O", "Zn", "Zn", "Zn", "O", "O", "O", "Zn", "Zn", "Zn", "O", "O", "O", "Zn", "Zn", "Zn", "O", "O", "O", "Zn", "Zn", "Zn", "O", "O", "O", "Zn", "Zn", "Zn", "O", "O", "O", "Zn", "Zn", "Zn", "O", "O", "O", "Zn", "Zn", "Zn", "Zn", "O", "O", "O", "Zn", "Zn", "Sc", "O", "O", "O", "Sc", "Zn", "Pd", "Pd", "Pd", "Zn", "Pd", "Pd", "Pd", "Sc", "Pd", "Sc", "Pd", "Pd", "Pd", "Sc", "Pd", "Pd"], "cartesian_positions_angstrom": [[-1.612, 0.933, -14.814], [-1.628, 3.739, -14.668], [-4.034, 2.339, -14.673], [-4.038, -0.487, -14.668], [-4.856, 0.928, -12.38], [-3.235, 3.735, -12.362], [-3.876, -0.376, -11.184], [-4.215, 2.428, -11.189], [-1.615, 3.539, -11.182], [-1.613, -0.483, -10.088], [-2.848, 1.635, -10.087], [-0.397, 1.647, -10.088], [-1.62, 4.658, -8.162], [-3.254, 1.876, -8.163], [-4.846, -0.927, -8.162], [-4.859, 2.804, -7.512], [-3.239, -0.002, -7.512], [-1.621, 2.804, -7.511], [-3.24, -0.0, -5.545], [-0.001, 0.0, -5.545], [-1.621, 2.804, -5.545], [-0.001, 1.87, -4.904], [-1.62, 4.674, -4.904], [-3.24, 1.87, -4.904], [0.0, 1.87, -2.929], [-1.619, 4.675, -2.929], [-3.239, 1.87, -2.929], [-3.239, 0.0, -2.296], [0.0, 0.0, -2.296], [-1.619, 2.805, -2.296], [-3.239, 0.0, -0.316], [0.0, 0.0, -0.316], [-1.619, 2.805, -0.316], [0.0, 1.87, 0.316], [-1.619, 4.675, 0.316], [-3.239, 1.87, 0.316], [0.0, 1.87, 2.296], [-1.619, 4.675, 2.296], [-3.239, 1.87, 2.296], [-3.239, 0.0, 2.929], [0.0, 0.0, 2.929], [-1.619, 2.805, 2.929], [-3.244, -0.006, 4.945], [0.014, -0.004, 4.955], [-1.62, 2.798, 4.938], [-0.007, 1.872, 5.575], [-1.617, 4.672, 5.315], [-3.222, 1.858, 5.582], [-4.757, 2.805, 8.183], [-3.216, 1.816, 7.55], [-0.05, 1.845, 7.543], [-1.647, -0.97, 8.539], [-1.635, 2.652, 8.425], [-3.413, 0.004, 8.307], [-1.581, -0.204, 10.498], [-1.601, 1.918, 10.267], [-3.556, 0.187, 10.298], [-4.508, -2.653, 10.154], [-3.31, 1.991, 11.347], [-4.802, -0.784, 11.492], [-1.569, 1.805, 13.476], [-4.122, 0.593, 13.513], [-3.928, -2.189, 13.49], [-1.589, -0.892, 13.708], [-2.463, 0.525, 15.793], [-2.396, 3.295, 15.79], [-4.832, 1.972, 15.804], [-4.858, -0.874, 15.864], [-4.031, -2.268, 18.106], [-1.612, -0.873, 18.041], [-4.047, 0.531, 18.106], [-1.607, 1.924, 18.106], [-0.798, 3.338, 20.401], [-3.229, 1.934, 20.378], [-0.795, 0.539, 20.403], [-3.228, -0.869, 20.402]]}}], "notes_on_the_results": {"notes": ["in cell 2 one or more of the contact's atoms have at least four O neighbours, as in their oxide, which the mixed layer's thickness can miss; the barrier is that of this reacted interface", "in cell 1 the two interfaces together hold much more O than the semiconductor's formula gives, as the search could add and remove atoms; a real contact with less O to draw on could have another barrier", "at electron barriers under 0.37 eV the Fermi level is inside r²SCAN's own conduction band, whose electrons may hold the barrier up", "in 1 of its 2 cells the two crystals have mixed, so the interface isn't abrupt: the barrier there is that of the mixed layer found, and not of the contact's own crystal and face, and the interface energy includes the heat of that reaction, as far as this thin cell and short search let it go", "the search could add or remove atoms at the chemical potentials given, as if from a reservoir, and the interface energy includes what that gained; had the two crystals been their only source, with pure elements left over, the same cells would give 1.02 J/m², or less if those elements reacted in turn"]}, "run_times": ["structure search with the learned potential PET-MAD, 2 runs (76 to 131 atoms): 379 to 564 s each on 16 vCPUs (AMD EPYC).", "r²SCAN relaxation in our DFT code, 2 runs (76 to 131 atoms): 104 to 189 s each on 16 vCPUs (AMD EPYC).", "r²SCAN single point in our DFT code (131 atoms): 610 s on 16 vCPUs (AMD EPYC).", "r²SCAN single point in our DFT code (76 atoms): 128 s on 16 vCPUs (Intel Xeon)."]}